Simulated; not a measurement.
{"subject": "Diffusion of Al along the coincidence interface of Mo(001) with TiN(001)", "series": ["Solutes and the host's own atoms diffusing along the coincidence interface of Mo(001) with TiN(001), in which the moving element changes", "Diffusion of Al along interfaces of Mo (bcc), in which the liner or cap changes"], "method": "Plane-wave PAW r²SCAN, at a cutoff of 510 eV, with no spin–orbit coupling, zero-point energy, tunnelling or entropy. The periodic cell has 146 sites and one defect, 8.9 Å from its images. Its size is fixed, as are the atoms at its second interface, 15.0 Å away through the Mo and 8.6 Å on the other side. The perfect crystal's cell has 128 sites, and meshes that are about as dense. A learned potential proposed the defect's forms and the hops between them, some of several atoms at once, from 4.5 Å into the Mo, where heights are negative, to 1.0 Å beyond the interface. The guest wasn't tried on the sites of the TiN or inside that, where it may lie lower. An optimiser of ours then relaxed on r²SCAN's forces the forms that might be lowest, and the forms and saddles of the lowest routes, aiming at 0.03 eV/Å, on 5 k-points and with a Gaussian smearing of 0.25 eV. Those runs had no spin. It passed by those of the host's hops that the potential, corrected by the case's DFT results, put about 0.3 eV or more under their route's top. Hops in which atoms pass from site to site in a ring round the cell were left out. Each relaxed hop was traced from end to end, in steps that move no atom by more than about 1 Å, so a short one may have no points but its ends and its top. No frequencies were calculated. Each energy is a single point on 33 k-points, with a search for lower electronic states, extrapolated from a smearing of 0.15 eV. There the program solves a few k-points and interpolates to the rest, and the search's trials take a coarser mesh. The other methods are such single points on r²SCAN's deciding structures, on 33 k-points, scaled to their own volume of Mo: PBEsol (480 eV, lengths × 0.9932) and RPBE (480 eV, lengths × 1.008). Lengths, charges and moments are r²SCAN's. A route is a chain of hops that carries Al on without end, at least partly along the named direction, and its migration barrier is its highest point over that defect's lowest form. A guest and its vacancy or extra atom travel together, within about half the cell's width, so routes on which they part are left out. Each activation energy counts from the lowest state in its own cell, so where the interface binds the mover it can have a higher one than the crystal and still carry more. An activation energy adds the cost of forming that defect from the lowest state of Al in the same cell, with the host's atoms taken from or given to the perfect crystal.", "known_errors": "In random cases without a gap, a second search, twice as hard and on another potential, changed the easiest direction's value by 0.03 eV on average (2% of the mean value), and by over 0.1 eV in 4 of 32, and the other direction's by 0.02 eV on average (1% of the mean value), and by over 0.1 eV in 3 of 32. In tests, mostly of metals' grain boundaries, a new search in a cell of about twice the area changed the easiest direction's value by 0.15 eV on average (8% of the mean value), and by over 0.1 eV in 7 of 12, and the other direction's by 0.13 eV on average (6% of the mean value), and by over 0.1 eV in 3 of 11. One ordered boundary or interface at 0 K isn't a real one, which is more disordered and has many routes.", "lab_check": "This sort missed its lab check, of activation energies along wires' interfaces. Differences between liners or caps were off by 0.39 eV, or 128% of their measured size. Real liners and caps are often amorphous, and ours are crystals.", "clean_interface": {"method": "r²SCAN", "surface_cells_of_wire_and_partner": [8, 9], "angle_between_their_shortest_lattice_vectors_deg": 45.0, "wire_strain_percent": 0, "partner_principal_strains_percent": [-0.7, -0.7], "wire_thickness_A": 15.0, "partner_thickness_A": 8.7, "wire_atoms_in_a_full_layer": 8, "wire_atoms_added_at_the_interface": 2, "wires_outer_layers": [{"atoms": 10, "spacing_from_the_partners_first_layer_A": 2.23}], "pairs_across_the_interface": {"Mo-N": {"shortest_A": 2.03, "within_2.7_A": {"pairs_per_nm2": 11.3, "mean_A": 2.19}}, "Mo-Ti": {"shortest_A": 2.56, "within_3.77_A": {"pairs_per_nm2": 46.6, "mean_A": 3.04}}}, "work_of_separation_J_m2": 2.38, "parted_face": "The faces keep the interface's own arrangement or number of atoms, so they aren't both perfect.", "work_of_adhesion_against_a_perfect_face_J_m2": 2.26, "work_of_parting_one_layer_within_the_wire_J_m2": 4.89, "found_by": "learned potentials' searches over translations and the number of the wire's atoms, with the lowest forms relaxed in r²SCAN. The orientation and termination were chosen, and the interface was kept sharp."}, "in_the_perfect_crystal": [{"defect": "Al on a site", "searched": {"PET-MAD": {"starts": 5, "forms": 1}, "r²SCAN": {"forms": 1}}, "forms": [{"form": "A", "Al": {"neighbours_A": {"Mo": [2.76, 2.76, 2.76, 2.76, 2.76, 2.76, 2.76, 2.76, 3.11, 3.11, 3.11, 3.11, 3.11, 3.11]}, "next_atom_beyond_those_A": 4.46, "Voronoi_volume_A3": 15.9, "from_the_nearest_Mo_site_A": 0.0, "Bader_charge_e": 1.03}, "over_the_lowest_form_eV": {"r²SCAN": 0.0}}], "lowest_form_over_the_lowest_state_of_Al_here_eV": {"r²SCAN": 0.0, "PBEsol": 0.0, "RPBE": 0.0}}, {"defect": "Al in place of Mo, with one Mo vacancy", "searched": {"PET-MAD": {"starts": 25, "forms": 7, "paths": 24}, "r²SCAN": {"forms": 8, "paths": 5, "further_tops_looked_at": 4}}, "forms": [{"form": "A", "Al": {"neighbours_A": {"Mo": [2.73, 2.73, 2.73, 2.78, 2.78, 2.78, 2.86, 3.03, 3.03, 3.03, 3.18, 3.18, 3.18]}, "next_atom_beyond_those_A": 4.33, "Voronoi_volume_A3": 17.6, "from_the_nearest_Mo_site_A": 0.13, "Bader_charge_e": 0.94}, "emptiest_Mo_site_before_it_was_emptied": {"neighbours_A": {"Mo": [2.73, 2.73, 2.73, 2.73, 2.73, 2.73, 2.73, 2.73, 3.15, 3.15, 3.15, 3.15, 3.15, 3.15]}, "next_atom_beyond_those_A": 4.46, "Voronoi_volume_A3": 15.6}, "nearest_atom_to_that_site_now_A": 2.6, "Al_to_that_A": 2.6, "over_the_lowest_form_eV": {"r²SCAN": 0.0}}, {"form": "B", "Al": {"neighbours_A": {"Mo": [2.76, 2.76, 2.76, 2.76, 2.76, 2.76, 2.76, 2.77, 3.11, 3.11, 3.11, 3.11, 3.11, 3.11]}, "next_atom_beyond_those_A": 4.46, "Voronoi_volume_A3": 15.9, "from_the_nearest_Mo_site_A": 0.01, "Bader_charge_e": 1.02}, "emptiest_Mo_site_before_it_was_emptied": {"neighbours_A": {"Mo": [2.73, 2.73, 2.73, 2.73, 2.73, 2.73, 2.73, 2.73, 3.15, 3.15, 3.15, 3.15, 3.15, 3.15]}, "next_atom_beyond_those_A": 4.46, "Voronoi_volume_A3": 15.6}, "nearest_atom_to_that_site_now_A": 2.7, "Al_to_that_A": 5.22, "over_the_lowest_form_eV": {"r²SCAN": 0.08}}, {"form": "C", "Al": {"neighbours_A": {"Mo": [2.76, 2.76, 2.76, 2.76, 2.76, 2.76, 2.76, 2.76, 3.1, 3.1, 3.1, 3.1, 3.11]}, "next_atom_beyond_those_A": 4.44, "Voronoi_volume_A3": 16.2, "from_the_nearest_Mo_site_A": 0.0, "Bader_charge_e": 0.92}, "emptiest_Mo_site_before_it_was_emptied": {"neighbours_A": {"Mo": [2.73, 2.73, 2.73, 2.73, 2.73, 2.73, 2.73, 2.73, 3.15, 3.15, 3.15, 3.15, 3.15, 3.15]}, "next_atom_beyond_those_A": 4.46, "Voronoi_volume_A3": 15.6}, "nearest_atom_to_that_site_now_A": 2.71, "Al_to_that_A": 3.15, "over_the_lowest_form_eV": {"r²SCAN": 0.32}}], "lowest_form_over_the_lowest_state_of_Al_here_eV": {"r²SCAN": 2.97, "PBEsol": 2.9, "RPBE": 2.68}, "main_hops": [{"hop": 1, "between_forms": ["A", "A"], "atoms_that_move_A": [["Al", 2.47]], "Al_at_the_top": {"neighbours_A": {"Mo": [2.66, 2.66, 2.66, 2.66, 2.66, 2.66]}, "next_atom_beyond_those_A": 3.39, "Voronoi_volume_A3": 19.4, "Bader_charge_e": 1.1}, "top_over_its_two_ends_eV": {"r²SCAN": [0.77, 0.77]}, "top_over_the_lowest_form_eV": {"r²SCAN": 0.77}}, {"hop": 2, "between_forms": ["A", "C"], "atoms_that_move_A": [["Mo", 2.68]], "Mo_at_the_top": {"neighbours_A": {"Mo": [2.64, 2.65, 2.66, 2.69, 2.69], "Al": [2.7]}, "next_atom_beyond_those_A": 3.28, "Voronoi_volume_A3": 19.2, "Bader_charge_e": -0.08}, "top_over_its_two_ends_eV": {"r²SCAN": [1.48, 1.16]}, "top_over_the_lowest_form_eV": {"r²SCAN": 1.48}}], "lowest_route_in_any_direction": {"hops_in_a_repeat": 5, "repeat_A": 2.74, "highest_hop": 2, "migration_barrier_eV": {"r²SCAN": 1.48, "PBEsol": 1.38, "RPBE": 1.31}}}, {"defect": "Al as an interstitial, or on a site beside an interstitial Mo atom", "not_calculated": "The learned potential put this defect's forms, and any routes that it found, over 1 eV above another's."}], "at_the_interface": [{"defect": "Al on a site", "searched": {"PET-MAD": {"starts": 29, "forms": 13}, "r²SCAN": {"forms": 1}}, "forms": [{"form": "A", "Al": {"height_A": -1.8, "neighbours_A": {"Mo": [2.62, 2.62, 2.62, 2.63, 2.76, 2.77, 2.77, 2.77, 2.78], "Ti": [2.68]}, "next_atom_beyond_those_A": 3.51, "Voronoi_volume_A3": 15.1, "from_the_nearest_Mo_site_A": 0.03, "Bader_charge_e": 0.71}, "over_the_lowest_form_eV": {"r²SCAN": 0.0}}], "lowest_form_over_the_lowest_state_of_Al_here_eV": {"r²SCAN": 0.0, "PBEsol": 0.0, "RPBE": 0.0}}, {"defect": "Al in place of Mo, with one Mo vacancy", "searched": {"PET-MAD": {"starts": 197, "forms": 186, "paths": 239}, "r²SCAN": {"forms": 13, "paths": 13, "further_tops_looked_at": 6}}, "forms": [{"form": "A", "Al": {"height_A": -1.7, "neighbours_A": {"Mo": [2.6, 2.6, 2.61, 2.63, 2.8, 2.84, 2.84, 2.87, 2.88], "Ti": [2.74]}, "next_atom_beyond_those_A": 3.41, "Voronoi_volume_A3": 16.0, "from_the_nearest_Mo_site_A": 0.13, "Bader_charge_e": 0.79}, "emptiest_Mo_site_before_it_was_emptied": {"height_A": -0.82, "neighbours_A": {"N": [2.04]}, "next_atom_beyond_those_A": 2.52, "Voronoi_volume_A3": 15.1}, "nearest_atom_to_that_site_now_A": 1.62, "Al_to_that_A": 4.72, "host_atoms_well_off_their_sites": 1, "over_the_lowest_form_eV": {"r²SCAN": 0.0}}, {"form": "B", "Al": {"height_A": -1.7, "neighbours_A": {"Mo": [2.6, 2.6, 2.61, 2.63, 2.8, 2.84, 2.84, 2.87, 2.88], "Ti": [2.74]}, "next_atom_beyond_those_A": 3.41, "Voronoi_volume_A3": 16.0, "from_the_nearest_Mo_site_A": 0.13, "Bader_charge_e": 0.79}, "emptiest_Mo_site_before_it_was_emptied": {"height_A": -0.82, "neighbours_A": {"N": [2.03]}, "next_atom_beyond_those_A": 2.51, "Voronoi_volume_A3": 15.1}, "nearest_atom_to_that_site_now_A": 1.59, "Al_to_that_A": 4.72, "host_atoms_well_off_their_sites": 1, "over_the_lowest_form_eV": {"r²SCAN": 0.06}}, {"form": "C", "Al": {"height_A": -1.54, "neighbours_A": {"Mo": [2.6, 2.62, 2.64, 2.68, 2.76, 2.86, 2.98, 3.05, 3.13], "Ti": [2.79], "N": [2.97]}, "next_atom_beyond_those_A": 3.37, "Voronoi_volume_A3": 16.6, "from_the_nearest_Mo_site_A": 0.63, "Bader_charge_e": 0.95}, "emptiest_Mo_site_before_it_was_emptied": {"height_A": -0.82, "neighbours_A": {"N": [2.04]}, "next_atom_beyond_those_A": 2.52, "Voronoi_volume_A3": 15.1}, "nearest_atom_to_that_site_now_A": 1.71, "Al_to_that_A": 4.17, "host_atoms_well_off_their_sites": 1, "over_the_lowest_form_eV": {"r²SCAN": 0.75}}, {"form": "D", "Al": {"height_A": -0.73, "neighbours_A": {"N": [1.96]}, "next_atom_beyond_those_A": 2.52, "Voronoi_volume_A3": 14.9, "from_the_nearest_Mo_site_A": 0.1, "Bader_charge_e": 1.36}, "emptiest_Mo_site_before_it_was_emptied": {"height_A": -1.83, "neighbours_A": {"Ti": [2.56], "Mo": [2.6, 2.61, 2.61, 2.61, 2.74, 2.86, 2.86, 2.86, 2.86]}, "next_atom_beyond_those_A": 3.54, "Voronoi_volume_A3": 15.3}, "nearest_atom_to_that_site_now_A": 2.49, "Al_to_that_A": 4.78, "over_the_lowest_form_eV": {"r²SCAN": 0.82}}, {"form": "E", "Al": {"height_A": -0.84, "neighbours_A": {"N": [1.99]}, "next_atom_beyond_those_A": 2.51, "Voronoi_volume_A3": 17.4, "from_the_nearest_Mo_site_A": 0.07, "Bader_charge_e": 1.18}, "emptiest_Mo_site_before_it_was_emptied": {"height_A": -1.19, "neighbours_A": {"N": [2.32], "Mo": [2.6, 2.6, 2.67, 2.67, 2.86], "Ti": [2.77]}, "next_atom_beyond_those_A": 3.14, "Voronoi_volume_A3": 16.3}, "nearest_atom_to_that_site_now_A": 2.44, "Al_to_that_A": 2.54, "over_the_lowest_form_eV": {"r²SCAN": 1.82}}], "lowest_form_over_the_lowest_state_of_Al_here_eV": {"r²SCAN": 0.77, "PBEsol": 0.84, "RPBE": 0.64}, "main_hops": [{"hop": 1, "between_forms": ["one that isn't listed", "one that isn't listed"], "atoms_that_move_A": [["Mo", 2.37], ["Mo", 1.89]], "Mo_at_the_top": {"height_A": -1.08, "neighbours_A": {"N": [2.25], "Mo": [2.41, 2.59, 2.85], "Ti": [2.62]}, "next_atom_beyond_those_A": 3.02, "Voronoi_volume_A3": 17.3, "Bader_charge_e": 0.06}, "top_over_the_lowest_form_eV": {"r²SCAN": 2.09}}, {"hop": 2, "between_forms": ["C", "E"], "atoms_that_move_A": [["Al", 2.32], ["Mo", 1.75]], "Al_at_the_top": {"height_A": -0.83, "neighbours_A": {"N": [2.09], "Mo": [2.48, 2.66, 2.73], "Ti": [2.57, 2.8]}, "next_atom_beyond_those_A": 3.05, "Voronoi_volume_A3": 17.0, "Bader_charge_e": 0.94}, "top_over_its_two_ends_eV": {"r²SCAN": [1.41, 0.33]}, "top_over_the_lowest_form_eV": {"r²SCAN": 2.16}}, {"hop": 3, "between_forms": ["D", "E"], "atoms_that_move_A": [["Mo", 2.63]], "Mo_at_the_top": {"height_A": -1.19, "neighbours_A": {"N": [2.32], "Mo": [2.43, 2.47], "Ti": [2.61]}, "next_atom_beyond_those_A": 2.95, "Voronoi_volume_A3": 18.1, "Bader_charge_e": 0.05}, "top_over_its_two_ends_eV": {"r²SCAN": [1.35, 0.35]}, "top_over_the_lowest_form_eV": {"r²SCAN": 2.17}}], "lowest_route_along_[010]": {"hops_in_a_repeat": 16, "repeat_A": {"[010]": 6.3, "[-100]": 6.3}, "highest_hop": 3, "migration_barrier_eV": {"r²SCAN": 2.17, "PBEsol": 2.04, "RPBE": 2.04}}, "lowest_route_along_[-100]": {"hops_in_a_repeat": 16, "repeat_A": {"[010]": 6.3, "[-100]": 6.3}, "highest_hop": 3, "migration_barrier_eV": {"r²SCAN": 2.17, "PBEsol": 2.04, "RPBE": 2.04}}}, {"defect": "Al as an interstitial, or on a site beside an interstitial Mo atom", "searched": {"PET-MAD": {"starts": 260, "forms": 146, "paths": 1115}, "r²SCAN": {"forms": 25, "paths": 19, "further_tops_looked_at": 18}}, "forms": [{"form": "A", "Al": {"height_A": -1.87, "neighbours_A": {"Mo": [2.52, 2.52, 2.52, 2.59, 2.59, 2.66, 2.66, 2.72, 2.76], "Ti": [2.92]}, "next_atom_beyond_those_A": 3.59, "Voronoi_volume_A3": 13.8, "from_the_nearest_Mo_site_A": 0.17, "Bader_charge_e": 1.32}, "Mo_atom_farthest_off_a_site": {"height_A": -2.35, "neighbours_A": {"Mo": [2.46, 2.51, 2.55, 2.58, 2.71, 2.77, 2.8, 2.92]}, "next_atom_beyond_those_A": 3.18, "Voronoi_volume_A3": 15.7, "from_the_nearest_Mo_site_A": 1.56}, "Al_to_that_A": 4.21, "host_atoms_well_off_their_sites": 2, "over_the_lowest_form_eV": {"r²SCAN": 0.0}}, {"form": "B", "Al": {"height_A": -1.87, "neighbours_A": {"Mo": [2.52, 2.52, 2.53, 2.58, 2.59, 2.66, 2.66, 2.72, 2.76], "Ti": [2.92]}, "next_atom_beyond_those_A": 3.59, "Voronoi_volume_A3": 13.8, "from_the_nearest_Mo_site_A": 0.17, "Bader_charge_e": 1.31}, "Mo_atom_farthest_off_a_site": {"height_A": -2.34, "neighbours_A": {"Mo": [2.45, 2.51, 2.54, 2.59, 2.71, 2.77, 2.81, 2.92]}, "next_atom_beyond_those_A": 3.17, "Voronoi_volume_A3": 15.7, "from_the_nearest_Mo_site_A": 1.58}, "Al_to_that_A": 4.22, "host_atoms_well_off_their_sites": 2, "over_the_lowest_form_eV": {"r²SCAN": 0.02}}, {"form": "C", "Al": {"height_A": -1.88, "neighbours_A": {"Mo": [2.37, 2.45, 2.45, 2.55, 2.56, 2.73, 2.77, 2.77, 2.8], "Ti": [2.92]}, "next_atom_beyond_those_A": 3.66, "Voronoi_volume_A3": 13.5, "from_the_nearest_Mo_site_A": 1.28, "Bader_charge_e": 1.44}, "host_atoms_well_off_their_sites": 1, "over_the_lowest_form_eV": {"r²SCAN": 0.31}}, {"form": "D", "Al": {"height_A": -0.51, "neighbours_A": {"N": [1.87]}, "next_atom_beyond_those_A": 2.4, "Voronoi_volume_A3": 12.5, "from_the_nearest_Mo_site_A": 0.7, "Bader_charge_e": 1.41}, "Mo_atom_farthest_off_a_site": {"height_A": -1.87, "neighbours_A": {"Mo": [2.35, 2.5, 2.63, 2.65, 2.69, 2.87, 2.94, 2.96], "Al": [2.4], "Ti": [3.07]}, "next_atom_beyond_those_A": 3.41, "Voronoi_volume_A3": 14.6, "from_the_nearest_Mo_site_A": 1.7}, "Al_to_that_A": 2.4, "host_atoms_well_off_their_sites": 1, "over_the_lowest_form_eV": {"r²SCAN": 1.4}}], "lowest_form_over_the_lowest_state_of_Al_here_eV": {"r²SCAN": 1.98, "PBEsol": 1.84, "RPBE": 1.79}, "main_hops": [{"hop": 1, "between_forms": ["D", "C"], "atoms_that_move_A": [["Al", 2.4], ["Mo", 1.65], ["Mo", 1.56]], "Al_at_the_top": {"height_A": -1.08, "neighbours_A": {"Mo": [2.47, 2.51, 2.59, 2.69], "N": [2.48], "Ti": [2.61]}, "next_atom_beyond_those_A": 3.05, "Voronoi_volume_A3": 16.1, "Bader_charge_e": 1.18}, "top_over_its_two_ends_eV": {"r²SCAN": [0.79, 1.88]}, "top_over_the_lowest_form_eV": {"r²SCAN": 2.2}}], "lowest_route_along_[010]": {"hops_in_a_repeat": 24, "repeat_A": {"[010]": 6.3, "[-100]": 6.3}, "highest_hop": 1, "migration_barrier_eV": {"r²SCAN": 2.2, "PBEsol": 2.24, "RPBE": 2.05}}, "lowest_route_along_[-100]": {"hops_in_a_repeat": 24, "repeat_A": {"[010]": 6.3, "[-100]": 6.3}, "highest_hop": 1, "migration_barrier_eV": {"r²SCAN": 2.2, "PBEsol": 2.24, "RPBE": 2.05}}}], "result": {"in the perfect crystal": {"carried_in_r²SCAN_by": "Al in place of Mo, with one Mo vacancy", "activation_energy_eV": {"r²SCAN": 4.45, "PBEsol": 4.27, "RPBE": 3.99}}, "along [010]": {"carried_in_r²SCAN_by": "Al in place of Mo, with one Mo vacancy", "activation_energy_eV": {"r²SCAN": 2.94, "PBEsol": 2.88, "RPBE": 2.69}}, "along [-100]": {"carried_in_r²SCAN_by": "Al in place of Mo, with one Mo vacancy", "activation_energy_eV": {"r²SCAN": 2.94, "PBEsol": 2.88, "RPBE": 2.69}}, "segregation_energy_eV_negative_if_bound": {"r²SCAN": -1.02, "PBEsol": -1.0, "RPBE": -0.94}, "easiest_top_over_the_lowest_state_in_the_perfect_crystal_eV": {"r²SCAN": 1.92, "PBEsol": 1.88, "RPBE": 1.75}, "easiest_direction_less_the_perfect_crystal_eV": {"r²SCAN": -1.51, "PBEsol": -1.39, "RPBE": -1.31}, "agreement": "The methods agree on the sign. In r²SCAN, PBEsol and RPBE the activation energy is lower along the interface. They span 0.20 eV, or 13% of the largest.", "with_the_segregation_energy_counted": {"about": "That difference plus the segregation energy is the change in the activation energy of the flux of Al, while it's dilute and in equilibrium with the perfect crystal. A strongly bound one soon fills its sites, and then gains less.", "easiest_direction_less_the_perfect_crystal_eV": {"r²SCAN": -2.53, "PBEsol": -2.39, "RPBE": -2.24}, "agreement": "The methods agree on the sign. In r²SCAN, PBEsol and RPBE that flux has a lower activation energy along the interface. They span 0.29 eV, or 11% of the largest."}, "log10_rates": {"about": "The common logarithm of (kT/h) exp(−E/kT), per second, with that activation energy as E. The prefactor is assumed, and entropies and correlation are left out, so it may be off by a few powers of ten.", "at_100_C": {"easiest direction": {"r²SCAN": -26.8, "PBEsol": -26.0, "RPBE": -23.4, "spread": 3.4}, "perfect crystal": {"r²SCAN": -47.2, "PBEsol": -44.8, "RPBE": -41.0, "spread": 6.2}}, "at_400_C": {"easiest direction": {"r²SCAN": -8.9, "PBEsol": -8.4, "RPBE": -7.0, "spread": 1.9}, "perfect crystal": {"r²SCAN": -20.2, "PBEsol": -18.8, "RPBE": -16.7, "spread": 3.5}}}}, "structures": {"of": "Al in place of Mo, with one Mo vacancy, at the interface, relaxed in r²SCAN", "cell_A": [[6.3013, 6.3013, 0.0], [-6.3013, 6.3013, 0.0], [-0.3913, -0.3913, 23.6406]], "interface_at_z_A": 11.82, "symbols": "Ti N Ti N Ti N Ti N Ti N Ti N Ti N Ti N Ti N Mo Mo Mo Mo Mo Mo Mo Mo Ti N Ti N Ti N Ti N Ti N Ti N Ti N Ti N Ti N Ti N Ti N Ti N Ti N Ti N Ti N Ti N Ti N Ti N Ti N Ti N Ti N Ti N Ti N Ti N Ti N Ti N Ti N Mo Mo Mo Mo Mo Mo Mo Mo Mo Mo Mo Mo Mo Mo Mo Mo Mo Mo Mo Mo Mo Mo Mo Mo Mo Mo Mo Mo Mo Mo Mo Mo Mo Mo Mo Mo Mo Mo Mo Mo Mo Mo Mo Mo Mo Mo Mo Mo Mo Mo Mo Mo Mo Mo Mo Mo Mo Mo Mo Mo Mo Mo Mo Mo Al", "lowest_form_A": [[6.43, -4.07, 19.22], [6.33, -6.25, 19.46], [2.11, 0.07, 19.35], [2.19, -2.01, 19.34], [4.27, -2.09, 19.35], [4.25, -4.17, 19.46], [10.57, 0.07, 19.35], [10.54, -2.02, 19.36], [6.41, 4.2, 19.25], [6.34, 2.15, 19.35], [8.4, 2.21, 19.25], [8.48, 0.04, 19.36], [8.42, -2.08, 19.26], [2.19, 2.15, 19.35], [4.27, 2.18, 19.27], [4.27, 0.07, 19.15], [6.38, 0.07, 19.27], [6.35, -2.0, 19.35], [5.86, 5.15, 21.56], [5.78, -4.72, 21.58], [9.35, 1.66, 21.56], [2.71, -1.48, 21.5], [2.71, 1.81, 21.5], [9.28, -1.22, 21.51], [6.01, -1.49, 21.5], [6.02, 1.83, 21.51], [6.36, 2.16, 12.87], [6.38, 0.03, 12.78], [8.47, 0.07, 12.92], [8.49, -2.0, 12.88], [4.27, 4.27, 12.92], [4.23, 2.18, 12.78], [4.32, 0.12, 12.94], [4.26, -2.05, 13.01], [6.41, -2.08, 12.97], [6.36, -4.14, 12.84], [8.42, -4.09, 12.97], [2.14, 0.07, 13.01], [2.08, -2.11, 12.94], [8.49, 2.13, 12.8], [4.3, -4.18, 12.97], [10.57, 0.08, 13.03], [6.31, -6.2, 12.97], [6.33, 4.29, 12.8], [6.37, 0.06, 15.0], [6.36, -2.03, 15.05], [8.48, -2.02, 15.06], [2.17, 2.17, 15.05], [4.26, 2.17, 15.0], [4.26, 0.07, 15.02], [4.26, -2.04, 15.02], [4.26, -4.14, 15.07], [6.36, -4.14, 15.08], [0.06, 0.06, 15.07], [2.16, 0.06, 15.02], [2.15, -2.04, 15.04], [8.46, 2.16, 15.04], [8.46, 0.06, 15.04], [10.54, 0.04, 15.09], [10.56, -2.04, 15.04], [6.36, 4.26, 15.04], [6.36, 2.16, 14.98], [6.34, -2.02, 17.17], [6.36, -4.14, 17.18], [2.18, 2.14, 17.17], [2.15, 0.06, 17.2], [4.25, 0.05, 17.18], [4.26, -2.05, 17.2], [4.26, -4.16, 17.24], [10.57, 0.07, 17.23], [6.34, -6.24, 17.24], [6.36, 4.26, 17.17], [2.18, -2.02, 17.18], [8.46, 2.16, 17.17], [8.49, 0.06, 17.2], [8.46, -2.04, 17.18], [10.56, -2.01, 17.2], [4.26, 2.17, 17.16], [6.35, 2.15, 17.15], [6.37, 0.06, 17.16], [1.26, 0.19, 23.04], [7.54, -2.96, 23.02], [4.39, -2.94, 23.04], [4.38, 0.19, 22.96], [4.39, 3.32, 23.0], [10.68, 0.18, 23.2], [7.52, 0.2, 23.0], [7.53, 3.33, 23.02], [3.21, 2.15, 1.0], [9.49, -1.01, 1.0], [6.35, -0.99, 1.0], [6.34, 2.15, 1.0], [6.36, 5.29, 1.02], [6.36, -4.14, 1.02], [9.49, 2.16, 1.02], [3.21, -0.99, 1.0], [4.77, 3.72, 2.55], [11.08, 0.58, 2.63], [7.92, 0.58, 2.55], [7.92, 3.73, 2.57], [1.63, 0.58, 2.56], [7.93, -2.57, 2.57], [4.77, -2.56, 2.56], [4.78, 0.58, 2.54], [9.49, 2.15, 4.18], [3.2, -1.0, 4.18], [6.35, 5.3, 4.18], [6.35, -4.15, 4.17], [6.34, -0.99, 4.17], [6.35, 2.15, 4.17], [3.2, 2.15, 4.17], [9.49, -1.0, 4.17], [4.76, -2.57, 5.73], [4.77, 0.57, 5.73], [1.63, 0.57, 5.73], [7.92, -2.58, 5.76], [7.93, 0.57, 5.71], [7.93, 3.73, 5.75], [4.77, 3.73, 5.71], [11.07, 0.57, 5.79], [6.36, -0.99, 7.33], [6.35, 2.15, 7.32], [3.2, 2.16, 7.33], [9.49, -1.0, 7.33], [9.49, 2.12, 7.34], [3.19, -1.0, 7.36], [6.32, 5.29, 7.34], [6.34, -4.16, 7.31], [7.94, 0.54, 8.83], [8.02, 3.82, 8.98], [4.74, 3.74, 8.83], [11.04, 0.55, 9.07], [4.89, -2.7, 8.78], [4.69, 0.5, 8.95], [1.5, 0.69, 8.79], [7.91, -2.58, 9.0], [9.2, 2.02, 10.59], [2.28, -0.09, 11.01], [6.22, 5.0, 10.59], [6.31, -4.18, 10.57], [6.4, -0.62, 10.62], [3.56, 2.2, 10.61], [9.33, -1.17, 10.52], [4.11, -1.92, 11.01], [6.36, 2.17, 10.12]], "top_of_the_easiest_route_A": [[6.43, -4.07, 19.22], [6.33, -6.25, 19.46], [2.11, 0.07, 19.35], [2.19, -2.01, 19.34], [4.27, -2.09, 19.35], [4.25, -4.17, 19.46], [10.57, 0.07, 19.35], [10.54, -2.02, 19.36], [6.41, 4.2, 19.25], [6.34, 2.15, 19.35], [8.4, 2.21, 19.25], [8.48, 0.04, 19.36], [8.42, -2.08, 19.26], [2.19, 2.15, 19.35], [4.27, 2.18, 19.27], [4.27, 0.07, 19.15], [6.38, 0.07, 19.27], [6.35, -2.0, 19.35], [5.86, 5.15, 21.56], [5.78, -4.72, 21.58], [9.35, 1.66, 21.56], [2.71, -1.48, 21.5], [2.71, 1.81, 21.5], [9.28, -1.22, 21.51], [6.01, -1.49, 21.5], [6.02, 1.83, 21.51], [6.24, 2.17, 12.9], [6.3, 0.01, 12.83], [8.36, 0.12, 12.94], [8.41, -2.05, 13.04], [4.27, 4.28, 12.96], [4.19, 2.17, 12.82], [4.28, 0.06, 12.96], [4.19, -2.06, 12.97], [6.29, -2.12, 12.94], [6.3, -4.15, 12.85], [8.38, -4.14, 12.97], [2.12, 0.06, 13.02], [2.03, -2.1, 12.96], [8.34, 2.15, 12.8], [4.19, -4.13, 12.93], [10.49, 0.12, 12.96], [6.29, -6.18, 12.94], [6.29, 4.31, 12.84], [6.32, 0.05, 15.03], [6.31, -2.04, 15.06], [8.42, -2.04, 15.05], [2.12, 2.16, 15.07], [4.22, 2.17, 15.02], [4.22, 0.05, 15.03], [4.2, -2.06, 15.02], [4.21, -4.14, 15.03], [6.32, -4.14, 15.09], [0.01, 0.06, 15.06], [2.12, 0.06, 15.04], [2.11, -2.04, 15.05], [8.39, 2.16, 15.02], [8.41, 0.06, 15.05], [10.5, 0.07, 15.05], [10.52, -2.03, 15.06], [6.31, 4.27, 15.05], [6.31, 2.16, 15.02], [6.32, -2.02, 17.19], [6.33, -4.14, 17.18], [2.16, 2.14, 17.19], [2.12, 0.06, 17.2], [4.23, 0.05, 17.18], [4.24, -2.05, 17.19], [4.23, -4.16, 17.23], [10.54, 0.07, 17.22], [6.32, -6.24, 17.24], [6.34, 4.27, 17.17], [2.16, -2.02, 17.19], [8.44, 2.16, 17.16], [8.47, 0.06, 17.21], [8.44, -2.04, 17.18], [10.54, -2.01, 17.2], [4.24, 2.17, 17.17], [6.32, 2.15, 17.17], [6.34, 0.06, 17.17], [1.29, 0.2, 23.04], [7.58, -2.95, 23.0], [4.43, -2.94, 23.04], [4.42, 0.19, 22.96], [4.43, 3.33, 23.0], [10.72, 0.18, 23.19], [7.55, 0.2, 23.0], [7.57, 3.33, 23.02], [3.28, 2.16, 0.99], [9.56, -1.01, 1.0], [6.42, -0.98, 0.99], [6.42, 2.15, 1.0], [6.43, 5.3, 1.01], [6.44, -4.13, 1.01], [9.56, 2.17, 1.01], [3.28, -0.98, 1.0], [4.87, 3.73, 2.56], [11.18, 0.58, 2.6], [8.02, 0.58, 2.55], [8.02, 3.73, 2.57], [1.73, 0.58, 2.55], [8.03, -2.56, 2.54], [4.87, -2.56, 2.55], [4.88, 0.59, 2.54], [9.62, 2.16, 4.16], [3.33, -0.99, 4.17], [6.48, 5.3, 4.17], [6.48, -4.14, 4.14], [6.48, -0.98, 4.17], [6.49, 2.16, 4.19], [3.34, 2.16, 4.16], [9.62, -1.0, 4.17], [4.92, -2.56, 5.7], [4.93, 0.59, 5.76], [1.78, 0.57, 5.7], [8.09, -2.56, 5.7], [8.08, 0.59, 5.74], [8.08, 3.73, 5.75], [4.93, 3.73, 5.75], [11.22, 0.57, 5.71], [6.53, -0.94, 7.35], [6.56, 2.15, 7.42], [3.44, 2.15, 7.32], [9.68, -1.01, 7.31], [9.68, 2.15, 7.28], [3.39, -0.98, 7.34], [6.52, 5.27, 7.33], [6.52, -4.15, 7.21], [8.28, 0.52, 8.99], [8.27, 3.81, 8.96], [4.94, 3.72, 8.94], [11.36, 0.64, 8.77], [5.08, -2.63, 8.77], [4.92, 0.59, 8.98], [1.69, 0.7, 8.74], [8.01, -2.69, 8.73], [7.52, 2.2, 10.63], [2.34, -0.08, 11.01], [6.42, 4.94, 10.61], [6.53, -4.15, 10.54], [6.43, -0.63, 10.66], [3.72, 2.19, 10.7], [4.0, -1.98, 10.9], [8.57, -1.95, 11.02], [10.36, -0.03, 10.97]]}, "run_times": ["search for forms and paths on the learned potential PET-MAD, 51 runs (127 to 147 atoms): 2 to 2,615 s each on 8 vCPUs (AMD EPYC, AMD EPYC 9755, Intel Xeon).", "search for forms and paths on the learned potential PET-MAD, 5 runs (145 to 147 atoms): 39 to 6,516 s each on 16 vCPUs (AMD EPYC, AMD EPYC 9755).", "r²SCAN relaxations of forms, paths and saddles in the DFT code, 74 runs (127 to 147 atoms): 312 to 6,301 s each on 8 vCPUs (AMD EPYC, AMD EPYC 9755, Intel Xeon, Intel Xeon 6975P-C).", "r²SCAN single point, with a search for lower electronic states, in the DFT code, 20 runs (127 to 147 atoms): 35 to 55 s each on one H100.", "PBEsol stresses of the perfect crystal, for its lattice, in the DFT code (1 atoms): 5 s on 16 vCPUs (AMD EPYC).", "PBEsol single point, with a search for lower electronic states, in the DFT code, 11 runs (127 to 147 atoms): 25 to 38 s each on one H100.", "RPBE stresses of the perfect crystal, for its lattice, in the DFT code (1 atoms): 4 s on 16 vCPUs (AMD EPYC).", "RPBE single point, with a search for lower electronic states, in the DFT code, 11 runs (127 to 147 atoms): 21 to 38 s each on one H100.", "r²SCAN relaxations of forms, paths and saddles in the DFT code, 39 runs (147 atoms): 13 to 83 s each on one H100.", "force constants on the learned potential PET-MAD, from which DFT's optimiser starts, 32 runs (147 atoms): 36 to 85 s each on 8 vCPUs (AMD EPYC, AMD EPYC 9755, Intel Xeon).", "r²SCAN single point, with a search for lower electronic states, in the DFT code (146 atoms): 46 s on one H200.", "PBEsol single point, with a search for lower electronic states, in the DFT code (146 atoms): 37 s on one H200.", "RPBE single point, with a search for lower electronic states, in the DFT code (146 atoms): 33 s on one H200.", "r²SCAN single point, with a search for lower electronic states, in the DFT code (128 atoms): 387 s on 16 vCPUs (AMD EPYC).", "PBEsol single point, with a search for lower electronic states, in the DFT code (128 atoms): 217 s on 16 vCPUs (AMD EPYC).", "RPBE single point, with a search for lower electronic states, in the DFT code (128 atoms): 160 s on 16 vCPUs (AMD EPYC)."]}